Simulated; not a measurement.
{"formula": "BiAuO2", "space_group": "P2_1/m", "property": "phonon spectrum", "method": {"name": "harmonic phonons by finite displacements in r²SCAN+rVV10", "program": "The DFT code for the forces and phonopy 4.13 for the interpolation, with our own scripts for the force constants and sums", "known_error": "In our tests of r²SCAN on insulators without moments, the highest optical frequency at Γ, without any longitudinal shift, was typically 1.3% from the measured one (91 crystals) and the entropy at 298 K 1.2% (62), with nine in ten within about 6 and 4%, but one soft polar mode was 30% too low."}, "notes": ["The force constants are from frozen waves at 8 distinct wavevectors, on a superlattice that is at least 7 Å across.", "The LO–TO splitting is from Born charges and ε∞ found by perturbation theory with r²SCAN.", "The optical frequencies at Γ are without the shift of the longitudinal modes.", "The sums over the modes are given whether or not the crystal survives to each temperature, and leave out anharmonicity and thermal expansion.", "An instability between the calculated wavevectors could be missed, as could a weak one to a uniform strain.", "The Debye temperature is that of a Debye spectrum with the same mean frequency, and can lie far from the usual one, which rests on the sound waves.", "The dispersion's lines are in the reciprocal axes of the conventional cell, and run from Γ up to the wave that doubles the primitive cell. A point with * is interpolated, which is least sure for the lowest branches, and can make a real mode imaginary. At ζ = 0 the longitudinal modes have their shift for that direction. On a superlattice under 10 Å across, a low mode with * can be off by half or more, as one was in our test of HfVGe. Here the interpolation may well make the lowest modes too soft.", "Wavevectors q are in the reciprocal axes of the conventional cell.", "The vibrations are calculated without spin–orbit coupling, which can shift them with such heavy atoms.", "The remaining notes are on the crystal's structure and ground state.", "In our tests on compounds of Rh, Ir, Pd, Pt or Au with oxygen or a halogen, the gap in r²SCAN+rVV10 was typically 30 to 50% narrower than HSE06's, which may itself be too wide.", "With spin–orbit coupling a gap in r²SCAN+rVV10 is usually too narrow, so it needn't be nearer the real one than the gap without."], "caution": "Some of these results are doubtful; see the notes after them.", "values": {"has_imaginary_modes": false, "highest_frequency_cm-1": 655, "optical_frequencies_at_gamma_cm-1": [62, 63, 68, 73, 78, 100, 119, 147, 170, 219, 242, 289, 301, 342, 378, 393, 414, 554, 570, 585, 617], "highest_longitudinal_frequency_at_gamma_cm-1": 655, "frequencies_at_zone_boundary_cm-1": {"q = (1/2, 0, 0)": [21, 28, 60, 68, 70, 74, 80, 98, 101, 129, 143, 155, 173, 174, 269, 304, 362, 376, 394, 428, 556, 582, 633, 637], "q = (0, 0, 1/2)": [30, 33, 53, 59, 61, 63, 79, 87, 102, 125, 139, 170, 246, 291, 298, 300, 336, 379, 384, 437, 563, 572, 582, 634], "q = (1/2, 1/2, 1/2)": [44, 44, 59, 59, 73, 73, 91, 91, 107, 107, 169, 169, 210, 210, 292, 292, 364, 364, 410, 410, 540, 540, 586, 586], "q = (1/2, 1/2, 0)": [44, 44, 70, 70, 90, 90, 91, 91, 106, 106, 164, 164, 240, 240, 283, 283, 339, 339, 416, 416, 537, 537, 595, 595], "q = (1/2, 0, 1/2)": [48, 51, 52, 60, 69, 74, 81, 100, 108, 116, 131, 164, 188, 263, 274, 306, 358, 361, 405, 454, 558, 587, 595, 635], "q = (0, 1/2, 1/2)": [55, 55, 63, 63, 80, 80, 93, 93, 120, 120, 147, 147, 195, 195, 271, 271, 351, 351, 428, 428, 544, 544, 594, 594], "q = (0, 1/2, 0)": [58, 58, 63, 63, 72, 72, 91, 91, 124, 124, 152, 152, 202, 202, 279, 279, 352, 352, 431, 431, 549, 549, 584, 584]}, "dispersion_cm-1": {"(ζ, 0, 0)": {"ζ = 0": [0, 0, 0, 62, 63, 68, 73, 78, 100, 119, 147, 178, 219, 242, 289, 301, 342, 378, 393, 418, 562, 570, 617, 655], "ζ = 1/8*": [7, 8, 31, 61, 64, 68, 77, 79, 100, 118, 146, 175, 213, 232, 292, 294, 349, 381, 387, 422, 561, 572, 618, 654], "ζ = 1/4*": [14, 16, 54, 61, 66, 67, 80, 88, 100, 118, 144, 167, 199, 208, 282, 298, 362, 375, 387, 426, 559, 577, 620, 650], "ζ = 3/8*": [19, 24, 61, 66, 68, 70, 80, 97, 100, 122, 144, 158, 182, 184, 272, 303, 366, 372, 392, 428, 557, 580, 626, 644], "ζ = 1/2": [21, 28, 60, 68, 70, 74, 80, 98, 101, 129, 143, 155, 173, 174, 269, 304, 362, 376, 394, 428, 556, 582, 633, 637]}, "(0, ζ, 0)": {"ζ = 0": [0, 0, 0, 63, 68, 73, 78, 88, 100, 119, 147, 171, 219, 289, 301, 308, 378, 393, 409, 414, 554, 570, 585, 617], "ζ = 1/8*": [10, 23, 39, 67, 74, 79, 84, 90, 101, 120, 144, 165, 226, 277, 300, 304, 367, 391, 414, 419, 556, 565, 577, 614], "ζ = 1/4*": [28, 40, 56, 65, 76, 84, 88, 104, 117, 132, 136, 152, 239, 245, 282, 293, 356, 383, 423, 424, 555, 559, 565, 606], "ζ = 3/8*": [45, 54, 60, 66, 77, 77, 88, 99, 127, 133, 144, 150, 209, 226, 273, 283, 351, 367, 427, 431, 549, 552, 573, 595], "ζ = 1/2": [58, 58, 63, 63, 72, 72, 91, 91, 124, 124, 152, 152, 202, 202, 279, 279, 352, 352, 431, 431, 549, 549, 584, 584]}, "(0, 0, ζ)": {"ζ = 0": [0, 0, 0, 62, 63, 73, 78, 93, 100, 119, 147, 171, 242, 286, 289, 301, 342, 378, 393, 438, 563, 570, 597, 617], "ζ = 1/8*": [9, 11, 19, 61, 63, 72, 78, 91, 101, 120, 145, 171, 242, 286, 291, 301, 341, 378, 392, 438, 562, 571, 595, 620], "ζ = 1/4*": [19, 21, 37, 58, 63, 68, 79, 89, 102, 125, 139, 172, 244, 287, 295, 300, 339, 379, 388, 437, 562, 572, 590, 626], "ζ = 3/8*": [26, 29, 52, 55, 63, 64, 79, 88, 102, 126, 138, 171, 245, 290, 298, 300, 337, 379, 385, 437, 562, 572, 585, 631], "ζ = 1/2": [30, 33, 53, 59, 61, 63, 79, 87, 102, 125, 139, 170, 246, 291, 298, 300, 336, 379, 384, 437, 563, 572, 582, 634]}}, "density_of_states": {"bin_width_cm-1": 40, "percent_of_modes": [3, 20, 16, 9, 4, 4, 4, 7, 5, 6, 5, 1, 0, 6, 7, 4, 0]}, "mean_frequency_cm-1": 249, "mean_frequency_by_element_cm-1": {"Bi": 105, "Au": 99, "O": 396}, "debye_temperature_of_the_mean_frequency_K": 478, "widest_gap_cm-1": 65, "branch_groups": [{"branches": 16, "range_cm-1": [0, 326], "kinetic_energy_percent": {"Bi": 37, "Au": 36, "O": 27}}, {"branches": 4, "range_cm-1": [336, 472], "kinetic_energy_percent": {"O": 98}}, {"branches": 4, "range_cm-1": [537, 655], "kinetic_energy_percent": {"O": 96}}], "zero_point_energy_meV_per_atom": 46.3, "vibrational_free_energy_meV_per_atom": {"50 K": 45, "100 K": 41, "200 K": 23, "298 K": -5, "600 K": -129, "1000 K": -350}, "vibrational_entropy_J_per_K_mol_atoms": {"50 K": 5.0, "100 K": 12.0, "200 K": 22.9, "298 K": 30.8, "600 K": 46.8, "1000 K": 59.2}, "isochoric_heat_capacity_J_per_K_mol_atoms": {"50 K": 7.6, "100 K": 12.8, "200 K": 18.5, "298 K": 21.3, "600 K": 23.9, "1000 K": 24.5}, "isochoric_specific_heat_at_298_K_J_per_g_K": 0.194, "mean_on_site_force_constant_N_per_m": {"Bi": 179, "Au": 203, "O": 168}, "rms_displacement_along_one_axis_at_298_K_Å": null, "rms_displacement_along_one_axis_at_0_K_Å": null, "rms_displacement_by_axis_at_298_K_Å": null}, "structure": {"cell": {"a": 6.397, "b": 3.587, "c": 6.65, "beta": 116.28}, "sites": [["Bi", "2e", 0.0769, 0.25, 0.2702], ["Au", "2e", 0.469, 0.25, 0.8116], ["O", "2e", 0.1179, 0.25, 0.6902], ["O", "2e", 0.8171, 0.25, 0.9183]], "relaxed_in": "r²SCAN+rVV10", "starting_structure": "a calculated one from the Materials Project"}, "ground_state": {"method": "r²SCAN+rVV10", "program": "dft", "energy_above_hull_meV_per_atom": 70, "magnetic_order": "none"}, "notes_on_the_results": {"notes": ["No mode is imaginary at the wavevectors that were calculated. Between them the interpolation dips to 4i cm⁻¹ in a few modes, which is probably its own error.", "The zone's boundary is listed only where a wave doubles the cell. The softest mode there has 90% of its kinetic energy on Bi and 10% on O, and moves the atoms mostly along b. Bi moves furthest.", "The displacements are unsettled and may be far off, and the sums at 50 to 200 K are less sure than the rest, since they rest on the longest waves, which the interpolation makes too soft.", "The remaining notes are on the crystal's structure and ground state.", "Learned potentials relaxed some other structures of this formula and put them higher, and DFT didn't calculate them, so one may still be lower."]}, "run_times": {"this_property": ["r²SCAN+rVV10 single point, 17 runs (8 atoms, 192 k-points): 16 to 24 s each on 4 vCPUs (AMD EPYC), summing to 6.2 min.", "r²SCAN+rVV10 single point, 48 runs (16 atoms, 96 k-points): 9 to 17 s each on 16 vCPUs (AMD EPYC), summing to 12 min.", "r²SCAN DFPT permittivity and Born charges with their ground state (8 atoms, 120 k-points, further k-points of its own for the field's response): 29 s on 16 vCPUs (AMD EPYC).", "phonopy, phonon spectrum and thermal properties from given force constants (8 atoms): 2 s on 4 vCPUs (AMD EPYC).", "phonopy, phonon density of states from given force constants (8 atoms): 2 s on 4 vCPUs (AMD EPYC).", "phonopy, phonon dispersion from given force constants (8 atoms): 1 s on 4 vCPUs (AMD EPYC).", "Together these used 3.8 vCPU-hours."]}}